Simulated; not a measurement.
{"formula": "Fe3O4", "space_group": "Imma", "property": "lattice thermal conductivity", "of": {"temperature_K": 300}, "method": {"name": "harmonic phonons by finite displacements in r²SCAN+U", "program": "Our DFT code for the forces and phonopy 4.13 for the interpolation, with our own scripts for the force constants and sums", "known_error": "In our tests of r²SCAN, 11 of 136 crystals with a measured structure had an imaginary mode, and in 7 crystals whose lowest mode was at 20i to 73i cm⁻¹, VASP's lay within 9 cm⁻¹ of it."}, "notes": ["Wavevectors q are in the reciprocal axes of the conventional cell.", "The remaining notes are on the crystal's structure and ground state.", "In our tests on oxides, the gap in r²SCAN with a U missed measured ones by 0.5 eV on average, and was about as often too wide as too narrow.", "r²SCAN+U can choose the wrong magnetic order, or give one to a crystal that really has none."], "caution": "Some of these results are doubtful; see the notes after them.", "values": {"conductivity_W_per_m_K": null}, "structure": {"cell": {"a": 5.914, "b": 5.979, "c": 8.506}, "sites": [["Fe", "4a", 0, 0, 0], ["Fe", "4c", 0.25, 0.25, 0.25], ["Fe", "4e", 0, 0.25, 0.6309], ["O", "8h", 0, 0.0041, 0.2382], ["O", "8i", 0.2358, 0.25, 0.9982]], "relaxed_in": "r²SCAN+U (U = 2.5 eV on Fe)", "starting_structure": "a calculated one from the Materials Project"}, "measured": ["The measured thermal conductivity of the lattice is about 6 W/(m K), at 300 K, on a single crystal, for the crystal whose published structure has space group Fd-3m (quoted by Park et al., Nanoscale Research Letters, 2014).", "Defects scatter too, so a real sample's value tends to lie below a perfect crystal's."], "ground_state": {"method": "r²SCAN+U", "program": "our DFT code", "energy_above_hull_meV_per_atom": 0, "magnetic_order": "ferrimagnetic"}, "notes_on_the_results": {"notes": ["No conductivity was calculated, since the Boltzmann equation needs every phonon to be real.", "There are imaginary modes at 5 of the 5 wavevectors that were calculated. The lowest calculated mode is 1028i cm⁻¹ at the zone-boundary point q = (0, 0, 1). It has 65% of its kinetic energy on O and 35% on Fe. O moves furthest. So the crystal, as calculated, would distort at 0 K.", "With a Hubbard U, so large an imaginary mode probably means that the electrons' calculated state is itself unstable, or nearly so, to an order of charges or orbitals that its cell or symmetry leaves out. It then doesn't show that the real crystal distorts. So none of its frequencies counts as a value."]}, "run_times": {"this_property": ["Our DFT code, r²SCAN+U single point, 56 runs (spin-polarised): from 21 s (14 atoms, 384 k-points) to 29 min (28 atoms, 192 k-points) on 16 vCPUs, summing to 7.2 h.", "Our DFT code, r²SCAN+U single point, 9 runs (28 atoms, 192 k-points, spin-polarised): 9.5 to 28 min each on 32 vCPUs, summing to 3.1 h.", "Our DFT code, r²SCAN+U single point, with its SCF unconverged, 4 runs (28 atoms, 192 k-points, spin-polarised): 16 to 37 min each on 16 vCPUs (AMD EPYC), summing to 1.8 h.", "Our DFT code, PBEsol+U single point, 5 runs (14 atoms, spin-polarised): from 4 s (48 k-points, light settings) to 27 s (384 k-points) on 4 vCPUs (AMD EPYC), summing to 52 s.", "Our DFT code, PBEsol+U search for the lowest filling of the orbitals, 2 runs (14 atoms, 16 k-points, spin-polarised, light settings): 3 to 17 s each on 4 vCPUs (AMD EPYC).", "Our DFT code, PBEsol+U relaxation, 2 runs (14 atoms, spin-polarised): 18 s (300 k-points, 2 steps) and 1.9 min (5×5×5 k-mesh, 10 steps) on 16 vCPUs (AMD EPYC).", "Our DFT code, PBEsol+U single point with band energies (14 atoms, 300 k-points, bands at 154 k-points, spin-polarised): 32 s on 16 vCPUs (Intel Xeon).", "Our DFT code, PBEsol+U single point with band energies (14 atoms, 300 k-points, bands at 16 k-points, spin-polarised): 18 s on 4 vCPUs (AMD EPYC).", "Our DFT code, PBEsol+U DFPT permittivity and Born charges with their ground state (14 atoms, 300 k-points, 1,200-point k-mesh for the field's response in a reduced basis, spin-polarised): 10 min on 16 vCPUs (AMD EPYC).", "phonopy, phonon spectrum and thermal properties from given force constants (14 atoms): 27 s on 4 vCPUs (Intel Xeon).", "phonopy, phonon density of states from given force constants (14 atoms): 12 s on 4 vCPUs (Intel Xeon).", "Together these used 247 vCPU-hours."]}}